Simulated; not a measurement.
{"formula": "K3CuPd2F9", "space_group": "C2/m", "property": "band gap", "method": {"name": "HSE06, without phonons or spin–orbit coupling", "program": "dft", "known_error": "In our tests on 44 magnetic insulators of 3d metals, HSE06 missed the measured gap, mostly an edge of absorption, by 0.7 eV on average, and was usually too wide."}, "notes": ["Whether the gap is direct is judged in the zone of the magnetic cell, which is twice as large as the crystal's primitive cell and folds its bands.", "Excitations within a partly filled d shell can absorb light far below this gap.", "The remaining notes are on the crystal's structure and ground state.", "r²SCAN can choose the wrong magnetic order, or give one to a crystal that really has none."], "caution": "The crystal's structure or ground state is in some doubt; see the notes after the results.", "values": {"band_gap_eV": 3.1, "gap_type": "direct", "least_direct_gap_eV": 3.1}, "structure": {"cell": {"a": 10.411, "b": 5.834, "c": 7.261, "beta": 91.98}, "sites": [["K", "2a", 0, 0, 0], ["K", "4i", 0.331, 0, 0.6677], ["Cu", "2c", 0, 0, 0.5], ["Pd", "4i", 0.3373, 0, 0.1758], ["F", "2b", 0, 0.5, 0], ["F", "4e", 0.25, 0.25, 0], ["F", "4i", 0.1761, 0, 0.3455], ["F", "8j", 0.0708, 0.2335, 0.6599]], "relaxed_in": "r²SCAN", "starting_structure": "a calculated one from the Alexandria database"}, "ground_state": {"method": "r²SCAN", "program": "dft", "energy_above_hull_meV_per_atom": 17, "band_gap_eV": 0.91, "magnetic_order": "antiferromagnetic"}, "notes_on_the_results": {"notes": ["The remaining notes are on the crystal's structure and ground state.", "The crystal's relaxation began in space group P-3m1 with 15 atoms in the primitive cell, and didn't keep that symmetry.", "The pattern of the opposed spins is in doubt, since the order that was lowest in rougher runs seems to lack a change of structure by which the ground state gained."]}, "run_times": {"this_property": ["HSE06 single point with band energies (30 atoms, 18 k-points, bands at 6 k-points, spin-polarised): 82 s on 16 vCPUs (Intel Xeon)."]}}